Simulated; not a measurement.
{"formula": "Cs2BaCd2S4", "space_group": "C2/m", "property": "band gap", "method": {"name": "HSE06, without phonons or spin–orbit coupling, but for the values that name the coupling", "program": "dft", "known_error": "In our tests on 150 semiconductors to which it gave 1 to 4 eV, HSE06 missed the measured gap by 0.3 eV on average, and was up to about 1 eV too narrow in ionic ones."}, "notes": ["HSE06's band edges were sought on its k-mesh, at points where the ground state's bands lie at or near their edges, and where its own levels pointed to a narrower gap. So a place that symmetry doesn't fix is usually taken from those bands, and is only rough.", "Coordinates of k are in the reciprocal axes of the conventional cell."], "values": {"band_gap_eV": 2.85, "gap_type": "indirect, but nearly direct", "valence_top_at": "near k = (0.08, 0.13, 0)", "conduction_bottom_at": "Γ", "least_direct_gap_eV": 2.87, "least_direct_gap_at": "Γ", "band_gap_with_spin_orbit_eV": 2.83}, "structure": {"cell": {"a": 16.767, "b": 4.356, "c": 8.27, "beta": 110.31}, "sites": [["Cs", "4i", 0.1266, 0, 0.542], ["Ba", "2a", 0, 0, 0], ["Cd", "4i", 0.3283, 0, 0.0274], ["S", "4i", 0.2075, 0, 0.1626], ["S", "4i", 0.4733, 0, 0.244]], "relaxed_in": "r²SCAN+rVV10", "starting_structure": "a calculated one from the Alexandria database"}, "ground_state": {"method": "r²SCAN+rVV10", "program": "dft", "energy_above_hull_meV_per_atom": 11, "band_gap_eV": 2.23, "magnetic_order": "none"}, "notes_on_the_results": {"notes": ["At their nearest, the two edges' k-points lie 0.20 Å⁻¹ apart.", "The gap with spin–orbit coupling is HSE06's, less the 0.02 eV that the coupling takes from the gap in r²SCAN on this structure."]}, "run_times": {"this_property": ["HSE06 single point with band energies (9 atoms, 36 k-points, bands at 6 k-points): 22 s on 16 vCPUs (Intel Xeon).", "r²SCAN single point, 2 runs (9 atoms): 11 s (36 k-points) and 23 s (144 k-points) on 4 vCPUs (Intel Xeon).", "r²SCAN single point with band energies (9 atoms, 36 k-points, bands at 86 k-points): 14 s on 16 vCPUs (Intel Xeon).", "r²SCAN single point with band energies (9 atoms, 36 k-points, bands at 53 k-points): 24 s on 4 vCPUs (Intel Xeon).", "r²SCAN+SOC single point with band energies (9 atoms, 36 k-points, with a search for the band edges over many further k-points): 17 s on 16 vCPUs (Intel Xeon).", "Together these used 18 vCPU-minutes.", "Of these, the runs added for a study of the band edges with spin–orbit coupling (methods run: r²SCAN, r²SCAN+SOC) used 12 vCPU-minutes.", "A calculation may also rest on runs that weren't added for it."]}}